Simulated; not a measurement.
{"formula": "NiRh4Zn", "space_group": "C2/m", "property": "orbital make-up of the electronic states", "method": {"name": "r²SCAN, with Löwdin's projections of the states", "program": "our DFT code", "known_error": "In our tests on 61 crystals, our DFT code and VASP agreed within 0.05 eV on a centre and 1 point on a share nine times in ten, but another choice of orbitals often changes a share by 10 to 60% of itself, and typically moves a centre by 0.1 eV, or by 0.3 for an early metal's d and 0.7 for a metal's p."}, "notes": ["Our DFT code projects the states on free atoms' orbitals, made orthogonal by Löwdin's method, and our own script averages over energy, so counts and shares are approximate.", "A shell's centre is the mean energy of the middle 80% of its filled states, over all its element's atoms, and its marks are the means around their 10% and 90% points. Its count includes its share of the bonds, so a formally empty shell has one too.", "In our tests against measurement (in arXiv:1505.05245 and arXiv:2007.11150), r²SCAN put the d states of Zn and Cd 1.6 to 3.2 eV too high.", "Energies are from the Fermi level, and states are counted down to −12 eV, or −17 for Zn 3d. A shell may have gaps between its marks, so its centre is a mean and needn't be a level. Weight in a distant band can pull a mark far out, and the centre too.", "Densities of states are of both spins, and are converged to about 5%, except beside narrow peaks and in dips. Those at the Fermi level are averaged over about 0.1 eV, so beside a steep edge they take in its tail.", "The rest of the states lies in shells that aren't named, such as most elements' outer s, or in no orbital, as between the atoms. Most metals' empty p shells aren't projected on, so their neighbours' counts and shares take in part of that weight.", "The remaining notes are on the crystal's structure and ground state.", "r²SCAN can give a metal moments that are too large, or that the real one lacks, and can choose the wrong order."], "values": {"filled_shells": {"Ni 3d": {"electrons_per_atom": 8.8, "centre_eV": -1.86, "lower_mark_eV": -3.9, "upper_mark_eV": -0.6}, "Rh 4d": {"electrons_per_atom": 8.3, "centre_eV": -2.93, "lower_mark_eV": -5.2, "upper_mark_eV": -0.6}, "Zn 3d": {"electrons_per_atom": 10.0, "centre_eV": -7.24, "lower_mark_eV": -7.4, "upper_mark_eV": -6.3}}, "states_at_the_fermi_level_per_eV_per_atom": 1.29, "mean_states_per_eV_per_atom_in_ranges_from_the_fermi_level": {"−1.5 to 0 eV": 1.4, "−0.3 to 0 eV": 1.26, "0 to 0.3 eV": 1.19, "0 to 1.5 eV": 0.75}, "shares_at_the_fermi_level_percent": {"Rh 4d": 81, "Ni 3d": 13, "the rest": 5}, "states_at_the_fermi_level_per_eV_per_atom_of_its_element": {"Ni 3d": 1.0, "Rh 4d": 1.58, "Zn 3d": 0.029}}, "structure": {"cell": {"a": 4.59, "b": 7.928, "c": 4.588, "beta": 108.26}, "sites": [["Ni", "2a", 0, 0, 0], ["Rh", "4g", 0, 0.334, 0], ["Rh", "4h", 0, 0.1639, 0.5], ["Zn", "2d", 0, 0.5, 0.5]], "relaxed_in": "r²SCAN", "starting_structure": "a calculated one from the Alexandria database"}, "ground_state": {"method": "r²SCAN", "program": "our DFT code", "energy_above_hull_meV_per_atom": 72, "magnetic_order": "ferromagnetic"}, "notes_on_the_results": {"notes": ["Within 1.5 eV of the Fermi level the density of states, per eV and atom and averaged over about 0.1 eV, is highest (1.64) at −1.40 eV. Within 1.5 eV of the Fermi level it is lowest (0.30) at the upper end of that range."]}, "run_times": {"this_property": ["Our DFT code, r²SCAN single point with density of states (6 atoms, 648 k-points, 4,335-point k-mesh for the density of states, spin-polarised): 55 s on 16 vCPUs (AMD EPYC)."]}}